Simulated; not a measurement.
{"formula": "PbLaInCl6", "space_group": "P-31c", "property": "effective masses", "method": {"name": "r²SCAN+rVV10 without spin–orbit coupling or phonons, as the bare bands' conductivity masses, averaged over each edge's carriers at 300 K", "program": "The DFT code and BoltzTraP2 26.3.1"}, "notes": ["A carrier's mass is the harmonic mean over directions.", "The distance to the next band is the least at one k-point, among the states within 0.1 eV of the edge.", "A density-of-states mass gives the effective density of states at 300 K, and can lie under the conductivity mass where a band isn't parabolic.", "Spin–orbit coupling on its heavy atoms can change the masses markedly.", "Values are capped at 50 mₑ. A heavier mass is only rough, and the interpolation's noise can make it far too light.", "Coordinates of k are in the reciprocal axes of the conventional cell.", "The remaining notes are on the crystal's structure and ground state.", "Without spin–orbit coupling, the gap in r²SCAN+rVV10 of a halide of Tl or Pb is typically about 10% too narrow.", "With spin–orbit coupling a gap in r²SCAN+rVV10 is usually too narrow, so it needn't be nearer the real one than the gap without."], "caution": "Some of these results are doubtful; see the notes after them.", "values": {"electron_mass_mₑ": "over 50", "electron_masses_by_direction_mₑ": {"in the ab plane": "over 50", "along c": 35}, "electron_density_of_states_mass_mₑ": 14, "effective_density_of_conduction_states_at_300_K_per_cm3": 1.3e+21, "conduction_bottom_at": "Γ", "distance_to_the_next_conduction_band_eV": 0.0, "hole_mass_mₑ": 2.3, "hole_masses_by_direction_mₑ": {"in the ab plane": 1.6, "along c": 23}, "hole_density_of_states_mass_mₑ": 2.9, "effective_density_of_valence_states_at_300_K_per_cm3": 1.2e+20, "valence_top_at": "Γ", "distance_to_the_next_valence_band_eV": 0.0}, "structure": {"cell": {"a": 7.476, "c": 12.493}, "sites": [["Pb", "2c", "1/3", "2/3", 0.25], ["La", "2d", "2/3", "1/3", 0.25], ["In", "2b", 0, 0, 0], ["Cl", "12i", 0.0092, 0.3676, 0.6268]], "relaxed_in": "r²SCAN+rVV10", "starting_structure": "a calculated one from the Alexandria database"}, "ground_state": {"method": "r²SCAN+rVV10", "program": "dft", "energy_above_hull_meV_per_atom": 107, "magnetic_order": "none"}, "notes_on_the_results": {"notes": ["Electrons, whose edge lies at Γ: 63 mₑ in the ab plane and 35.2 along c, with a harmonic mean of 50. Their density-of-states mass, with all bands and valleys, is 13.8 mₑ. At the edge's own wavevector, the next band lies 0.08 eV higher. Among the states within 0.1 eV of the edge, that vertical distance falls to zero.", "With spin–orbit coupling the conduction bottom is at a point near k = (0.33, 0.33, 0.17), so the electrons' masses may differ from these."], "on_the_method": {"known_error": "We have no test on bands as narrow as its electrons', whose masses depend strongly on the functional, and whose real carriers often hop as small polarons."}}, "run_times": {"this_property": ["r²SCAN+rVV10 single point with band energies, 4 runs (18 atoms, 18 k-points): from 17 s (bands at 24 k-points) to 2.3 min (bands at 320 k-points) on 16 vCPUs (Intel Xeon), summing to 4.0 min.", "BoltzTraP2, band interpolation and Boltzmann transport (18 atoms, 18 bands, 88 irreducible k-points): 4 s on 4 vCPUs (AMD EPYC).", "Together these used 65 vCPU-minutes."]}}